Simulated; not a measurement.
{"formula": "KCa2AcTe4", "space_group": "P2/m", "property": "relaxed structure and formation energy", "method": {"name": "r²SCAN+rVV10", "program": "dft", "known_error": "On compounds with a large volume per atom in our tests, it missed measured formation enthalpies by 0.06 eV per atom and volumes by 1.7% on average."}, "notes": ["A learned potential took the relaxation's first steps, and DFT finished it. No distortion of lower symmetry was looked for, except any that an order of spins or orbitals brings, so the crystal may be unstable against one.", "The values with spin–orbit coupling rest on a further run, with no atom moved. All the others leave it out.", "The hull is built from a list of measured and predicted phases of these elements, in the same method. Most of those were relaxed by a learned potential and then loosely by DFT, which in a few left the potential's cell as it was.", "A label such as Ca1 counts that element's sites, in the structure's order.", "The formation energy is relative to bcc K, fcc Ca, fcc Ac and trigonal Te.", "Our list of phases has no other structure of this formula, so none was compared.", "Actinium has no stable isotope, so this crystal is radioactive.", "The gap in r²SCAN+rVV10 is typically 20 to 30% too narrow, by our tests.", "With spin–orbit coupling a gap in r²SCAN+rVV10 is usually too narrow, so it needn't be nearer the real one than the gap without."], "values": {"formation_energy_eV_per_atom": -1.8, "energy_above_hull_meV_per_atom": 44, "cohesive_energy_eV_per_atom": 4.2, "band_gap_eV": 1.33, "gap_is_direct": true, "least_direct_gap_eV": 1.33, "density_g_per_cm3": 5.0, "volume_Å3_per_atom": 35.54, "magnetic_order": "none", "formation_energy_with_spin_orbit_eV_per_atom": -1.791, "band_gap_with_spin_orbit_eV": 1.12, "least_direct_gap_with_spin_orbit_eV": 1.12, "dimensions_of_bonding": 3, "is_polar": false, "nearest_neighbours_Å": {"Ca–Te": 3.17, "Ac–Te": 3.31, "K–Te": 3.35}, "neighbours": {"K": "6 Te (2 at 3.35 and 4 at 3.42 Å) [KTe₆ octahedron, angles 86 to 94°]", "Ca1": "6 Te (2 at 3.22 and 4 at 3.25 Å) [CaTe₆ octahedron, angles 86 to 94°]", "Ca2": "6 Te (2 at 3.17 and 4 at 3.19 Å) [CaTe₆ octahedron, angles 86 to 94°]", "Ac": "6 Te (2 at 3.31 and 4 at 3.35 Å) [AcTe₆ octahedron, angles 86 to 94°]", "Te1": "3 Ca (1 at 3.17 and 2 at 3.25 Å), 2 Ac at 3.35 Å and 1 K at 3.35 Å", "Te2": "3 Ca (2 at 3.19 and 1 at 3.22 Å), 1 Ac at 3.31 Å and 2 K at 3.42 Å"}, "lowest_mixture_of_other_formulas": [{"formula": "CaTe", "space_group": "Fm-3m", "share_of_atoms": 0.5, "formation_energy_eV_per_atom": -1.927, "structure_is_from": "the Materials Project"}, {"formula": "KAcTe2", "space_group": "R-3m", "share_of_atoms": 0.5, "formation_energy_eV_per_atom": -1.76, "structure_is_by_analogy": true}], "energy_above_that_mixture_meV_per_atom": 44}, "structure": {"cell": {"a": 8.031, "b": 4.656, "c": 8.028, "beta": 108.69}, "sites": [["K", "1a", 0, 0, 0], ["Ca", "1e", 0.5, 0.5, 0], ["Ca", "1g", 0.5, 0, 0.5], ["Ac", "1f", 0, 0.5, 0.5], ["Te", "2m", 0.2642, 0, 0.7501], ["Te", "2n", 0.271, 0.5, 0.2645]], "relaxed_in": "r²SCAN+rVV10", "before_relaxation": {"source": "a calculated one from the Alexandria database", "space_group": "P2/m", "cell": {"a": 8.078, "b": 4.693, "c": 8.104, "beta": 108.6}, "sites": [["K", "1a", 0, 0, 0], ["Ca", "1e", 0.5, 0.5, 0], ["Ca", "1g", 0.5, 0, 0.5], ["Ac", "1f", 0, 0.5, 0.5], ["Te", "2m", 0.2632, 0, 0.7482], ["Te", "2n", 0.2717, 0.5, 0.2664]]}}, "notes_on_the_results": {"notes": ["Through its 6 Te, Ca1 shares edges with 6 Ca and 2 Ac, and corners with 6 Ac. Through its 6 Te, Ca2 shares edges with 6 Ca and 4 Ac. Through its 6 Te, Ac shares edges with 6 Ca and 2 Ac, and corners with 6 Ca. That count leaves out K.", "No moments survive from a start with parallel spins.", "The band gap is direct, at Γ."]}, "run_times": {"relaxation_and_ground_state": ["The learned potential PET-MAD, first guess at the structure, which DFT may not use (8 atoms): 11 s on 4 vCPUs (AMD EPYC).", "r²SCAN+rVV10 single point, 2 runs (8 atoms): 29 s (24 k-points) and 67 s (32 k-points, spin-polarised) on 4 vCPUs (Intel Xeon).", "r²SCAN+rVV10 relaxation (8 atoms, 32 k-points, 8 steps): 2.4 min on 4 vCPUs (Intel Xeon).", "r²SCAN+rVV10 relaxation (8 atoms, 128 k-points, 2 steps): 17 s on 16 vCPUs (Intel Xeon).", "r²SCAN+rVV10 single point with band energies (8 atoms, 32 k-points, bands at 96 k-points): 12 s on 16 vCPUs (Intel Xeon).", "r²SCAN+rVV10 single point with band energies (8 atoms, 32 k-points, bands at 5 k-points): 29 s on 4 vCPUs (Intel Xeon).", "r²SCAN+rVV10+SOC single point with band energies, 2 runs (8 atoms, 24 k-points): 30 s (bands at 12 k-points) and 4.8 min (with a search for the band edges over many further k-points) on 16 vCPUs (Intel Xeon).", "Together these used 1.9 vCPU-hours."]}}